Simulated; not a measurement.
{"formula": "Ca2MgIn", "space_group": "Cmcm", "property": "relaxed structure and formation energy", "method": {"name": "r²SCAN", "program": "dft", "known_error": "On alloys and other crystals with few anions or none in our tests, it missed measured formation enthalpies by 0.05 eV per atom and volumes by 1.5% on average. Its competing phases and elements may have used any of our builds. Put on one zero, their energies agreed within 0.13 meV per atom in nine of ten, but about one magnetic run in fifty ended in another state."}, "notes": ["A learned potential took the relaxation's first steps, and DFT finished it. No distortion of lower symmetry was looked for, except any that an order of spins or orbitals brings, so the crystal may be unstable against one.", "The hull is built from a list of measured and predicted phases of these elements, in the same method. Most of those were relaxed by a learned potential and then loosely by DFT, which in a few left the potential's cell as it was.", "The states at the Fermi level are averaged over about 0.1 eV.", "The formation energy is relative to fcc Ca, hcp Mg and tetragonal In."], "caution": "Some of these results are doubtful; see the notes after them.", "values": {"formation_energy_eV_per_atom": -0.376, "energy_above_hull_meV_per_atom": 1, "cohesive_energy_eV_per_atom": 2.45, "band_gap_eV": 0.0, "states_at_fermi_level_per_eV_per_atom": 0.55, "unenhanced_sommerfeld_coefficient_mJ_per_K2_per_mol_of_atoms": 1.29, "density_g_per_cm3": 3.03, "volume_Å3_per_atom": 30.03, "magnetic_order": "none", "dimensions_of_bonding": 3, "is_polar": false, "nearest_neighbours_Å": {"Mg–In": 2.94, "Ca–In": 3.32}, "neighbours": {"Ca": "4 In (1 at 3.32, 1 at 3.37 and 2 at 3.49 Å), 5 Ca (1 at 3.54, 2 at 3.69 and 2 at 3.84 Å) and 4 Mg (2 at 3.64 and 2 at 3.73 Å)", "Mg": "2 In at 2.94 Å, 2 Mg at 2.99 Å and 8 Ca (4 at 3.64 and 4 at 3.73 Å) [icosahedron]", "In": "2 Mg at 2.94 Å (61° apart) and 8 Ca (2 at 3.32, 2 at 3.37 and 4 at 3.49 Å)"}, "lowest_mixture_of_other_formulas": [{"formula": "Ca2In", "space_group": "Pnma", "share_of_atoms": 0.5, "formation_energy_eV_per_atom": -0.468, "structure_is_from": "the Materials Project"}, {"formula": "Ca2Mg3In", "space_group": "P6_3/mmc", "share_of_atoms": 0.5, "formation_energy_eV_per_atom": -0.287, "structure_is_from": "our own calculations"}], "energy_above_that_mixture_meV_per_atom": 1}, "structure": {"cell": {"a": 9.735, "b": 8.263, "c": 5.973}, "sites": [["Ca", "8g", 0.182, 0.3538, 0.25], ["Mg", "4a", 0, 0, 0], ["In", "4c", 0, 0.6937, 0.25]], "relaxed_in": "r²SCAN", "before_relaxation": {"source": "a guess, made by putting other elements into another crystal's structure, and relaxing or resizing it with learned potentials", "space_group": "Cmcm", "cell": {"a": 9.761, "b": 8.311, "c": 5.989}, "sites": [["Ca", "8g", 0.1821, 0.3557, 0.25], ["Mg", "4a", 0, 0, 0], ["In", "4c", 0, 0.6936, 0.25]]}}, "notes_on_the_results": {"notes": ["Learned potentials relaxed some other structures of this formula and put them higher, and DFT didn't calculate them, so one may still be lower. The nearest is in space group Fm-3m, and is estimated to lie about 10 meV per atom higher.", "The relaxed crystal is itself among the listed phases, one built by analogy with a form of Ba₂MgIn.", "No lower state came from starting with parallel or opposed spins."]}, "run_times": {"relaxation_and_ground_state": ["The learned potential PET-MAD, first guess at the structure, which DFT may not use (8 atoms): 13 s on 4 vCPUs (AMD EPYC).", "r²SCAN single point, 8 runs (8 atoms): from 7 s (144 k-points, light settings) to 50 s (360 k-points) on 4 vCPUs (Intel Xeon), summing to 3.8 min.", "r²SCAN single point, 2 runs (16 atoms, 72 k-points, spin-polarised, light settings): 8 to 22 s each on 16 vCPUs (Intel Xeon).", "r²SCAN relaxation, 2 runs (8 atoms, 4 steps): 7 s (180 k-points) and 24 s (360 k-points) on 16 vCPUs (Intel Xeon).", "r²SCAN single point with band energies (8 atoms, 180 k-points, bands at 180 k-points): 8 s on 16 vCPUs (Intel Xeon).", "Together these used 35 vCPU-minutes."]}}